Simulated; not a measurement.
{"formula": "C24H16N8O12", "space_group": "P-1", "property": "orbital make-up of the electronic states", "method": {"name": "r²SCAN+rVV10, with Löwdin's projections of the states", "program": "our DFT code", "known_error": "In our tests on 61 crystals, our DFT code and VASP agreed within 0.05 eV on a centre and 1 point on a share nine times in ten, but another choice of orbitals often changes a share by 10 to 60% of itself, and typically moves a centre by 0.1 eV, or by 0.3 for an early metal's d and 0.7 for a metal's p."}, "notes": ["Our DFT code projects the states on free atoms' orbitals, made orthogonal by Löwdin's method, and our own script averages over energy, so counts and shares are approximate.", "A shell's centre is the mean energy of the middle 80% of its filled states, over all its element's atoms, and its marks are the means around their 10% and 90% points. Its count includes its share of the bonds, so a formally empty shell has one too.", "What a shell has below the lowest energy that is counted, as in the 2s bands of N, O and F, is left out, so its count can be short.", "Energies are from the valence-band top, and states are counted down to −12 eV. A shell may have gaps between its marks, so its centre is a mean and needn't be a level. Weight in a distant band can pull a mark far out, and the centre too.", "The shares of the highest filled and the lowest empty state are means over any states that are degenerate with them. Those within 0.3 eV can differ, since a flatter band nearby can outweigh that state.", "The rest of the states lies in shells that aren't named, such as most elements' outer s, or in no orbital, as between the atoms."], "caution": "The crystal's structure or ground state is in some doubt; see the notes after the results.", "values": {"filled_shells": {"C 2p": {"electrons_per_atom": 2.6, "centre_eV": -5.19, "lower_mark_eV": -9.5, "upper_mark_eV": -1.4}, "H 1s": {"electrons_per_atom": 0.6, "centre_eV": -6.14, "lower_mark_eV": -9.8, "upper_mark_eV": -3.5}, "O 2p": {"electrons_per_atom": 4.5, "centre_eV": -3.67, "lower_mark_eV": -8.5, "upper_mark_eV": -1.2}, "N 2p": {"electrons_per_atom": 2.6, "centre_eV": -5.91, "lower_mark_eV": -9.4, "upper_mark_eV": -0.8}}, "shares_within_0.3_eV_of_the_valence_band_top_percent": {"N 2p": 68, "C 2p": 11, "H 1s": 1, "O 2p": 1, "the rest": 20}, "shares_within_0.3_eV_of_the_conduction_band_bottom_percent": {"C 2p": 36, "N 2p": 34, "O 2p": 28, "the rest": 2}, "shares_of_the_highest_filled_state_percent": {"N 2p": 68, "C 2p": 11, "H 1s": 1, "O 2p": 1, "the rest": 20}, "shares_of_the_lowest_empty_state_percent": {"C 2p": 43, "O 2p": 32, "N 2p": 23, "the rest": 2}}, "structure": {"cell": {"a": 4.567, "b": 9.459, "c": 14.615, "alpha": 106.88, "beta": 94.2, "gamma": 94.55}, "sites": [["C", "2i", 0.0066, 0.2375, 0.1726], ["C", "2i", 0.0539, 0.6692, 0.957], ["C", "2i", 0.071, 0.7123, 0.4491], ["C", "2i", 0.0823, 0.7741, 0.2761], ["C", "2i", 0.0871, 0.1515, 0.654], ["C", "2i", 0.0978, 0.18, 0.5665], ["C", "2i", 0.1415, 0.2391, 0.9939], ["C", "2i", 0.1975, 0.1394, 0.128], ["C", "2i", 0.2383, 0.6323, 0.3808], ["C", "2i", 0.2433, 0.6645, 0.2936], ["C", "2i", 0.2656, 0.141, 0.0367], ["C", "2i", 0.4287, 0.584, 0.2184], ["H", "2i", 0.0501, 0.7553, 0.7556], ["H", "2i", 0.0915, 0.8004, 0.2091], ["H", "2i", 0.1659, 0.5943, 0.9878], ["H", "2i", 0.2034, 0.2438, 0.9247], ["H", "2i", 0.2322, 0.1216, 0.5129], ["H", "2i", 0.2965, 0.0664, 0.1633], ["H", "2i", 0.3038, 0.5786, 0.8126], ["H", "2i", 0.3639, 0.5471, 0.3948], ["O", "2i", 0.1013, 0.2549, 0.4027], ["O", "2i", 0.245, 0.6008, 0.5603], ["O", "2i", 0.2645, 0.0188, 0.7519], ["O", "2i", 0.4143, 0.9758, 0.6099], ["O", "2i", 0.4399, 0.5181, 0.7573], ["O", "2i", 0.4485, 0.6175, 0.144], ["N", "2i", 0.0719, 0.6836, 0.5426], ["N", "2i", 0.116, 0.6698, 0.8692], ["N", "2i", 0.2673, 0.04, 0.6734], ["N", "2i", 0.4607, 0.0493, 0.9823]], "relaxed_in": "r²SCAN+rVV10", "starting_structure": "a measured one from the Crystallography Open Database"}, "ground_state": {"method": "r²SCAN+rVV10", "program": "our DFT code", "energy_above_hull_meV_per_atom": 454, "magnetic_order": "none"}, "notes_on_the_results": {"notes": ["The remaining notes are on the crystal's structure and ground state.", "Its volume ends 8% smaller than in the measured structure from which it began. The calculation leaves out thermal and zero-point expansion.", "In our tests on crystals of molecules, so narrow a gap in r²SCAN+rVV10 was typically 25 to 40% narrower than HSE06's, which may itself be too narrow."]}, "run_times": {"this_property": ["Our DFT code, r²SCAN+rVV10 single point with density of states (60 atoms, 54 k-points, 288-point k-mesh for the density of states): 2.2 min on 16 vCPUs (AMD EPYC)."]}}